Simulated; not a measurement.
{"formula": "Sr4Ni3Bi8", "space_group": "P-4m2", "property": "optical response and colour of a metal", "method": {"name": "r²SCAN+rVV10", "program": "dft", "known_error": "In our tests on 21 metals, its reflectance near 633 nm missed the measured one by 4 percentage points in the median, but by 19 to 28 in copper, TiN and AuAl₂, and in an earlier test by 38 in VN."}, "notes": ["The spectrum is that of independent particles, without local fields or spin–orbit coupling. The free electrons' damping isn't calculated, but taken as 0.1 eV. The transitions between bands are smeared by 0.1 eV, and their lifetimes, which would smooth peaks and dips, are left out.", "A reflectance is a flat surface's at normal incidence, and the colour is that of its mirror reflection in daylight. They and ε are means over polarisations. The film is free-standing and has that mean ε, and the sunlight is AM1.5G. The sphere is far smaller than the wavelength, and a value for a range is a mean over photon energy.", "The lowest plasmon is taken as the first energy at which ε₁ rises through zero with an ε₂ under 2, or under 5 if that zero is sharp. The strongest peak of energy loss can lie far higher. Over 8 eV ε₁ often grazes zero, so the plasmon can be many eV wide, and another zero could have counted. Its energy hasn't been tested against measurement."], "values": {"unscreened_plasma_energy_of_free_electrons_eV": 4.49, "least_unscreened_plasma_energy_over_polarisations_eV": 0.89, "polarisation_of_plasmon_and_onset": "across c", "lowest_plasmon_eV": 13.23, "interband_onset_eV": null, "reflectance_percent": {"450 nm": 43, "550 nm": 53, "633 nm": 59, "650 nm": 61}, "permittivity_at_633_nm": {"ε1": -5.8, "ε2": 6.6}, "interband_ε2": {"0.5 eV": 56, "0.75 eV": 27, "1 eV": 15, "1.25 eV": 12, "1.5 eV": 9.3, "2 eV": 6.3, "3 eV": 4.8, "5 eV": 7.6}, "plasmonic_quality_−ε1/ε2_at_633_nm": 0.87, "colour_CIELAB": {"L*": 77, "a*": 2, "b*": 10, "C*": 11}, "sunlight_absorbed_by_an_opaque_piece_percent": 38, "daylight_through_a_10_nm_film_percent": 54, "width_of_hyperbolic_range_eV": 0.0, "absorption_of_a_small_sphere_in_water_um2_per_um3": {"400 to 700 nm": 30, "700 to 1350 nm": 5.5}, "mean_interband_ε2_from_800_to_2500_nm": 20}, "structure": {"cell": {"a": 4.557, "c": 20.895}, "sites": [["Sr", "2g", 0, 0.5, 0.1209], ["Sr", "2g", 0, 0.5, 0.6195], ["Ni", "1a", 0, 0, 0], ["Ni", "1b", 0.5, 0.5, 0], ["Ni", "1c", 0.5, 0.5, 0.5], ["Bi", "2e", 0, 0, 0.2487], ["Bi", "2f", 0.5, 0.5, 0.2512], ["Bi", "2g", 0, 0.5, 0.4465], ["Bi", "2g", 0, 0.5, 0.9389]], "relaxed_in": "r²SCAN+rVV10", "starting_structure": "a calculated one from the Alexandria database"}, "ground_state": {"method": "r²SCAN+rVV10", "program": "dft", "energy_above_hull_meV_per_atom": 94, "magnetic_order": "none"}, "notes_on_the_results": {"notes": ["The free electrons' plasma energy is 4.49 eV (5.5 across c and 0.9 along c). The plasmon is given for light polarised across c, where the crystal conducts best. That polarisation's ε₁ first rises through zero at 3.28 eV, but with an ε₂ of 5.5 that is too damped to count as a plasmon. The lowest zero that is sharp, or has little loss, is the plasmon at 13.23 eV.", "Up to 8 eV, the mean ε₂ of the transitions between bands has a local peak of 7.8 at 4.7 eV. For light polarised across c, the ε₂ of the transitions between bands is already over 1 at 0.3 eV, the lowest energy that is looked at, so no onset is given. A clear window, in which it stays under 1 just above the plasmon, is looked for only where the plasmon lies under 5 eV.", "At 633 nm, by axis, ε is −10 + 6.5i across c and 3.1 + 6.9i along c. Depending on the polarisation, it reflects 74% across c and 30% along c, a contrast of 44 points.", "Between 0.5 and 5 eV, a small sphere of it in water absorbs with its most prominent peak at 2.85 eV, where its cross-section for each volume is 48 μm² per μm³ and ε is −2.8 + 4.4i for the polarisation that absorbs most. By 5 eV that cross-section has risen further, to 59. The sphere's plasmon needs ε₁ near −3.5 and a small ε₂.", "From 0.99 eV to 3.27 eV, ε₁ is negative for one polarisation and positive for another, and that is the widest of several such stretches. But to count as hyperbolic it has to be larger in size than ε₂ in both, and no such range is 0.05 eV wide. Within that stretch it comes nearest at 2.39 eV, where ε is −5.4 + 5.6i across c and 4.3 + 4.6i along c."]}, "run_times": {"this_property": ["r²SCAN+rVV10 single point with independent-particle optics (15 atoms, 196 k-points, 98-point k-mesh for the optics, 264 bands, k·p interpolation between the k-points): 4.2 min on 16 vCPUs (Intel Xeon)."]}}